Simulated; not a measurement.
{"formula": "Rb2K6Hg3O", "space_group": "C2/m", "property": "relaxed structure and formation energy", "method": {"name": "r²SCAN", "program": "dft", "known_error": "On alloys and other crystals with few anions or none in our tests, it missed measured formation enthalpies by 0.05 eV per atom and volumes by 1.5% on average. Its competing phases and elements may have used any of our builds. Put on one zero, their energies agreed within 0.13 meV per atom in nine of ten, but about one magnetic run in fifty ended in another state."}, "notes": ["A learned potential took the relaxation's first steps, and DFT finished it. No distortion of lower symmetry was looked for, except any that an order of spins or orbitals brings, so the crystal may be unstable against one.", "The values with spin–orbit coupling rest on a further run, with no atom moved. All the others leave it out.", "The hull is built from a list of measured and predicted phases of these elements, in the same method. Most of those were relaxed by a learned potential and then loosely by DFT, which in a few left the potential's cell as it was.", "The states at the Fermi level are averaged over about 0.1 eV.", "A label such as K1 counts that element's sites, in the structure's order.", "The formation energy is relative to bcc Rb, bcc K, solid Hg and O₂ molecules.", "Our list of phases has no other structure of this formula, so none was compared."], "structure": {"cell": {"a": 18.512, "b": 7.78, "c": 7.705, "beta": 91.15}, "sites": [["Rb", "4i", 0.195, 0, 0.1172], ["K", "4i", 0.3995, 0, 0.733], ["K", "8j", 0.0717, 0.2666, 0.6703], ["Hg", "2a", 0, 0, 0], ["Hg", "4f", 0.25, 0.25, 0.5], ["O", "2d", 0, 0.5, 0.5]], "relaxed_in": "r²SCAN", "before_relaxation": {"source": "a calculated one from the Alexandria database", "space_group": "C2/m", "cell": {"a": 19.036, "b": 7.877, "c": 7.727, "beta": 91.65}, "sites": [["Rb", "4i", 0.1969, 0, 0.1033], ["K", "4i", 0.4051, 0, 0.7473], ["K", "8j", 0.0733, 0.266, 0.6656], ["Hg", "2a", 0, 0, 0], ["Hg", "4f", 0.25, 0.25, 0.5], ["O", "2d", 0, 0.5, 0.5]]}}, "values": {"formation_energy_eV_per_atom": -0.356, "energy_above_hull_meV_per_atom": 68, "cohesive_energy_eV_per_atom": 1.26, "band_gap_eV": 0.0, "states_at_fermi_level_per_eV_per_atom": 0.56, "unenhanced_sommerfeld_coefficient_mJ_per_K2_per_mol_of_atoms": 1.31, "density_g_per_cm3": 3.06, "volume_Å3_per_atom": 46.23, "magnetic_order": "none", "formation_energy_with_spin_orbit_eV_per_atom": -0.366, "band_gap_with_spin_orbit_eV": 0.0, "states_at_fermi_level_with_spin_orbit_per_eV_per_atom": 0.6, "dimensions_of_bonding": 3, "is_polar": false, "nearest_neighbours_Å": {"K–O": 2.59, "K–Hg": 3.56, "Rb–Hg": 3.66}, "neighbours": {"Rb": "3 Hg (2 at 3.66 and 1 at 3.70 Å) and 4 K (2 at 4.43 and 2 at 4.59 Å)", "K1": "1 O at 2.61 Å, 4 K (2 at 3.65 and 2 at 3.71 Å), 2 Hg at 3.80 Å and 2 Rb at 4.43 Å", "K2": "1 O at 2.59 Å, 2 Hg at 3.56 and 3.58 Å, 5 K at 3.63 to 4.15 Å and 1 Rb at 4.59 Å", "Hg1": "4 K at 3.56 Å and 2 Rb at 3.70 Å", "Hg2": "4 K (2 at 3.58 and 2 at 3.80 Å) and 2 Rb at 3.66 Å", "O": "6 K (4 at 2.59 and 2 at 2.61 Å) [OK₆ octahedron]"}, "shortest_distances_of_other_pairs_Å": {"Hg–Hg": 3.89}, "lowest_mixture_of_other_formulas": [{"formula": "KHg", "space_group": "P-1", "share_of_atoms": 0.5, "formation_energy_eV_per_atom": -0.265, "structure_is_from": "the Materials Project"}, {"formula": "K2O", "space_group": "Fm-3m", "share_of_atoms": 0.25, "formation_energy_eV_per_atom": -1.167, "structure_is_from": "the Materials Project"}, {"formula": "Rb", "share_of_atoms": 0.167}, {"formula": "K", "share_of_atoms": 0.083}], "energy_above_that_mixture_meV_per_atom": 68}, "notes_on_the_results": {"notes": ["No moments survive from a start with parallel spins."]}, "run_times": {"relaxation_and_ground_state": ["The learned potential PET-MAD, first guess at the structure, which DFT may not use (12 atoms): 10 s on 4 vCPUs (Intel Xeon).", "r²SCAN single point, 2 runs (12 atoms): 17 s (64 k-points, light settings) and 41 s (24 k-points, spin-polarised) on 4 vCPUs (Intel Xeon).", "r²SCAN single point (12 atoms, 64 k-points, spin-polarised, light settings): 27 s on 16 vCPUs (Intel Xeon).", "r²SCAN relaxation, 2 runs (12 atoms): 25 s (160 k-points, 2 steps) and 26 s (70 k-points, 6 steps) on 16 vCPUs (Intel Xeon).", "r²SCAN single point with band energies (12 atoms, 90 k-points, bands at 129 k-points): 26 s on 16 vCPUs (Intel Xeon).", "r²SCAN single point with density of states (12 atoms, 36 k-points, 288-point k-mesh for the density of states): 23 s on 16 vCPUs (Intel Xeon).", "r²SCAN+SOC single point with density of states (12 atoms, 36 k-points, 288-point k-mesh for the density of states): 35 s on 16 vCPUs (AMD EPYC).", "Together these used 48 vCPU-minutes."]}}